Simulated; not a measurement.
{"formula": "HfNi7P2", "space_group": "I4/mmm", "property": "orbital make-up of the electronic states", "method": {"name": "r²SCAN, with Löwdin's projections of the states", "program": "our DFT code", "known_error": "In our tests on 61 crystals, our DFT code and VASP agreed within 0.05 eV on a centre and 1 point on a share nine times in ten, but another choice of orbitals often changes a share by 10 to 60% of itself, and typically moves a centre by 0.1 eV, or by 0.3 for an early metal's d and 0.7 for a metal's p."}, "notes": ["Our DFT code projects the states on free atoms' orbitals, made orthogonal by Löwdin's method, and our own script averages over energy, so counts and shares are approximate.", "A shell's centre is the mean energy of the middle 80% of its filled states, over all its element's atoms, and its marks are the means around their 10% and 90% points. Its count includes its share of the bonds, so a formally empty shell has one too.", "Energies are from the Fermi level, and states are counted down to −12 eV, or −17 for Hf 5d and P 3p. A shell may have gaps between its marks, so its centre is a mean and needn't be a level. Weight in a distant band can pull a mark far out, and the centre too.", "Densities of states are of both spins, and are converged to about 5%, except beside narrow peaks and in dips. Those at the Fermi level are averaged over about 0.1 eV, so beside a steep edge they take in its tail.", "The rest of the states lies in shells that aren't named, such as most elements' outer s, or in no orbital, as between the atoms. Most metals' empty p shells aren't projected on, so their neighbours' counts and shares take in part of that weight.", "These states are calculated without spin–orbit coupling, which would split Hf 5d."], "values": {"filled_shells": {"Hf 5d": {"electrons_per_atom": 3.2, "centre_eV": -3.41, "lower_mark_eV": -5.3, "upper_mark_eV": -1.5}, "Ni 3d": {"electrons_per_atom": 8.8, "centre_eV": -2.5, "lower_mark_eV": -4.3, "upper_mark_eV": -1.2}, "P 3p": {"electrons_per_atom": 3.9, "centre_eV": -5.83, "lower_mark_eV": -7.5, "upper_mark_eV": -2.3}}, "states_at_the_fermi_level_per_eV_per_atom": 0.4, "mean_states_per_eV_per_atom_in_ranges_from_the_fermi_level": {"−1.5 to 0 eV": 0.67, "−0.3 to 0 eV": 0.48, "0 to 0.3 eV": 0.38, "0 to 1.5 eV": 0.55}, "shares_at_the_fermi_level_percent": {"Ni 3d": 70, "P 3p": 16, "Hf 5d": 3, "the rest": 11}, "states_at_the_fermi_level_per_eV_per_atom_of_its_element": {"Hf 5d": 0.12, "Ni 3d": 0.39, "P 3p": 0.32}}, "structure": {"cell": {"a": 3.679, "c": 17.849}, "sites": [["Hf", "2a", 0, 0, 0], ["Ni", "2b", 0, 0, 0.5], ["Ni", "4d", 0, 0.5, 0.25], ["Ni", "8g", 0, 0.5, 0.1061], ["P", "4e", 0, 0, 0.3227]], "relaxed_in": "r²SCAN", "starting_structure": "a calculated one from the Alexandria database"}, "ground_state": {"method": "r²SCAN", "program": "our DFT code", "energy_above_hull_meV_per_atom": 44, "magnetic_order": "none"}, "notes_on_the_results": {"notes": ["Within 1.5 eV of the Fermi level the density of states, per eV and atom and averaged over about 0.1 eV, is highest (1.80) at the lower end of that range. Within 1.5 eV of the Fermi level it is lowest (0.34) at −0.40 eV."]}, "run_times": {"this_property": ["Our DFT code, r²SCAN single point with density of states (10 atoms, 10×10×10 k-mesh, 18×18×18 k-mesh for the density of states): 35 s on 16 vCPUs (AMD EPYC)."]}}